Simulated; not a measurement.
{"formula": "Y2Pd4CuSb3", "space_group": "P-4m2", "property": "optical response and colour of a metal", "method": {"name": "r²SCAN", "program": "dft", "known_error": "In our tests on 21 metals, its reflectance near 633 nm missed the measured one by 4 percentage points in the median, but by 19 to 28 in copper, TiN and AuAl₂, and in an earlier test by 38 in VN."}, "notes": ["The spectrum is that of independent particles, without local fields or spin–orbit coupling. The free electrons' damping isn't calculated, but taken as 0.1 eV. The transitions between bands are smeared by 0.1 eV, and their lifetimes, which would smooth peaks and dips, are left out.", "A reflectance is a flat surface's at normal incidence, and the colour is that of its mirror reflection in daylight. They and ε are means over polarisations. The film is free-standing and has that mean ε, and the sunlight is AM1.5G. The sphere is far smaller than the wavelength, and a value for a range is a mean over photon energy.", "The lowest plasmon is taken as the first energy at which ε₁ rises through zero with an ε₂ under 2, or under 5 if that zero is sharp. The strongest peak of energy loss can lie far higher. Over 8 eV ε₁ often grazes zero, so the plasmon can be many eV wide, and another zero could have counted. Its energy hasn't been tested against measurement."], "values": {"unscreened_plasma_energy_of_free_electrons_eV": 3.88, "least_unscreened_plasma_energy_over_polarisations_eV": 3.4, "polarisation_of_plasmon_and_onset": "across c", "lowest_plasmon_eV": 14.43, "interband_onset_eV": null, "reflectance_percent": {"450 nm": 42, "550 nm": 44, "633 nm": 45, "650 nm": 47}, "permittivity_at_633_nm": {"ε1": -0.29, "ε2": 10}, "interband_ε2": {"0.5 eV": 65, "0.75 eV": 46, "1 eV": 27, "1.25 eV": 19, "1.5 eV": 16, "2 eV": 10, "3 eV": 10, "5 eV": 6.6}, "plasmonic_quality_−ε1/ε2_at_633_nm": 0.03, "colour_CIELAB": {"L*": 72, "a*": 0, "b*": 2, "C*": 2}, "sunlight_absorbed_by_an_opaque_piece_percent": 46, "daylight_through_a_10_nm_film_percent": 37, "width_of_hyperbolic_range_eV": 0.0, "absorption_of_a_small_sphere_in_water_um2_per_um3": {"400 to 700 nm": 20, "700 to 1350 nm": 7.8}, "mean_interband_ε2_from_800_to_2500_nm": 34}, "structure": {"cell": {"a": 4.333, "c": 10.915}, "sites": [["Y", "2g", 0, 0.5, 0.2519], ["Pd", "1a", 0, 0, 0], ["Pd", "1b", 0.5, 0.5, 0], ["Pd", "2g", 0, 0.5, 0.6286], ["Cu", "1c", 0.5, 0.5, 0.5], ["Sb", "1d", 0, 0, 0.5], ["Sb", "2g", 0, 0.5, 0.86]], "relaxed_in": "r²SCAN", "starting_structure": "a guess, made by putting other elements into a known structure and scaling its cell"}, "ground_state": {"method": "r²SCAN", "program": "dft", "energy_above_hull_meV_per_atom": 124, "magnetic_order": "none"}, "notes_on_the_results": {"notes": ["The free electrons' plasma energy is 3.88 eV (4.1 across c and 3.4 along c). The plasmon is given for light polarised across c, where the crystal conducts best. That polarisation's ε₁ first rises through zero at 1.76 eV, but with an ε₂ of 12 that is too damped to count as a plasmon. The lowest zero that is sharp, or has little loss, is the plasmon at 14.43 eV. By axis, the lowest plasmons are: none under 8 eV (a zero at 1.76 eV is too damped) across c and 6.55 eV (a zero at 0.36 eV is too damped) along c.", "Up to 8 eV, the mean ε₂ of the transitions between bands has a local peak of 71 at 0.6 eV. For light polarised across c, the ε₂ of the transitions between bands is already over 1 at 0.3 eV, the lowest energy that is looked at, so no onset is given. A clear window, in which it stays under 1 just above the plasmon, is looked for only where the plasmon lies under 5 eV.", "At 633 nm, by axis, ε is 2.8 + 10i across c and −6.5 + 11i along c. Depending on the polarisation, it reflects 38% across c and 59% along c, a contrast of 21 points.", "The absorption of a small sphere of it in water has no strong, clear peak between 0.5 and 5 eV, but rises to 62 μm² per μm³ by 5 eV. The sphere's plasmon needs ε₁ near −3.5 and a small ε₂.", "From 4.78 eV to 6.55 eV, ε₁ is negative for one polarisation and positive for another, and that is the widest of several such stretches. But to count as hyperbolic it has to be larger in size than ε₂ in both, and no such range is 0.05 eV wide. Within that stretch it comes nearest at 6.12 eV, where ε is 1.0 + 6.7i across c and −0.79 + 5.3i along c."]}, "run_times": {"this_property": ["r²SCAN single point with independent-particle optics (10 atoms, 294 k-points, 147-point k-mesh for the optics, 171 bands, k·p interpolation between the k-points): 2.0 min on 4 vCPUs (Intel Xeon)."]}}